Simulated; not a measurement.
{"step": "Si2Cl6* → 2 SiCl3*", "covered_by": "acac*, 3 in the cell, or 1.9 a nm²", "abbreviations": {"acac": "acetylacetonate, C5H7O2"}, "face": "NiSi(111)", "about": "Part of a network of reactions for the thermal atomic layer deposition of NiSi on itself. The slab was cut from the crystal at rev-vdW-DF2's lattice (a = 5.156, b = 3.364, c = 5.600 Å), and is 8.2 Å thick, with its lowest 57% of atoms held and Ni and Si outermost. In rev-vdW-DF2 it had the lowest surface energy, by only 1 to 3%, of 39 endings of 9 low-index faces that aren't polar, each in its smallest cell, at chemical potentials midway between those of the film's equilibria with its two neighbouring solids. In rev-vdW-DF2's tests of this slab with Cl, CO and an adatom, a finer k-mesh than the energies' moved an energy of adsorption by up to 0.01 eV (0.8%), a wider cell (where the site was the same) by 0.009 eV (0.7%), and more held layers by 0.03 eV (2.3%), where the percentages are of those energies' mean size.", "method": "Plane-wave PAW DFT in our DFT code. rev-vdW-DF2 made the structures and vibrations, from starts that learned potentials proposed, and r²SCAN+rVV10, optB88-vdW and RPBE are single points on those structures. optB88-vdW is close kin to rev-vdW-DF2, so their agreement shows little. RPBE has no dispersion, so it binds large fragments too weakly, to the slab and to each other. A star marks what is adsorbed. Energies are electronic, with no zero-point energy unless they say so. PET-MAD ran with D3 dispersion. The slab is Ni56Si64, with its lowest 68 atoms held, in a cell of 1.54 nm² by 27.5 Å, with a dipole correction. Its k-mesh is 2×2 shifted for structures and 3×3 shifted for energies, which are extrapolated from a Gaussian smearing of 0.2 eV. Each energy had a search for lower electronic states. rev-vdW-DF2's also tested for a magnet, and the other methods have spin only where it found one. In a bond or a structure the slab's atoms are marked (s) and the layer's (l), and z is from the slab's highest atom under the layer alone. Atoms count as bonded within 1.22 times the sum of their covalent radii plus 0.1 Å, and hollows of different stacking aren't told apart. Wavenumbers are with the slab held still, so by the reduced mass the stretch of a bond to one of its atoms is too low, by up to about half where that atom is much the lighter. The layer is held still too, so the stretch of a heavy atom's bond to one of its light atoms can be several times too low. The layer's copies are spectators, and whatever the equation names is added to them. Every structure has that same count, which stay whole on the slab but are arranged anew, and its energy is taken against the layer alone, as its own search arranged it, which needn't be the lowest way. What is added can squeeze the spectators into the rest of a small cell, which can cost more than on a wide face at this coverage. Only a metal atom that is added, bare or in a complex, may bond to spectators, and not if one of its ligands is their like. Any other bond to one counts as another species, and so as another step. Whether such a layer would form, or last at a process's temperature, isn't tested here. Each reactant and product is at its lowest found, in a cell of its own with the whole layer. But Si2Cl6* was sought by landing the free molecule, so a lower form may lie behind a barrier. A path may pass through such a form, and the values still count from the given one.", "the_layer_alone_in_rev-vdW-DF2": {"copies_by_their_bonds": {"C to 1 Ni; C to 1 Si; O to 1 Si (×2)": 2, "C to 1 Si (×2); O to 1 Ni; O to 1 Si": 1}}, "search": "The learned potential PET-MAD began 36 scans and 80 guesses with the bonds half made, and refined the lowest. DFT tried 1 of its lowest paths, and a lower one may exist. Moves between sites, of the spectators too, are taken to be faster than the step.", "known_errors": ["Against 15 barriers of small molecules on Ru, Rh, Ir and NiAl, derived from measurements (three are those of functionals that match molecular beams, one of them RPBE), the mean absolute error was 0.41 eV (46% of the mean size) in rev-vdW-DF2, 0.50 (55%) in r²SCAN+rVV10, 0.35 (39%) in optB88-vdW and 0.16 (18%) in RPBE. On average rev-vdW-DF2 put the 7 from the gas 0.56 eV (77%) too low, the 5 splittings on the surface 0.29 eV (31%) too low and the 3 recombinations 0.28 eV (22%) too high. In rev-vdW-DF2, 29 differences between them of over 0.2 eV (0.87 on average) were 58% off, and 86% had the right sign. So rev-vdW-DF2 missed our pass mark (0.2 eV and 25%, with differences under 50% off and 85% right in sign). RPBE met it. Trends between faces are barely tested. No measured case had a halogen, a precursor or a large ligand, or was on Mo or a silicide.", "That check is of clean faces. Among spectators only two values were checked, water's binding among O on Ru and CO's barrier to burning among O on Rh (with 0.44 of a layer, against the measured 0.5), and the mean absolute error was 0.18 eV (20% of the mean size) in rev-vdW-DF2, 0.33 (37%) in r²SCAN+rVV10, 0.18 (21%) in optB88-vdW and 0.27 (30%) in RPBE. These are too few for a pass.", "A lower arrangement may exist. A fragment that is no step's reactant has seldom had such a start.", "Of 161 random states and tops on covered faces, a search twice as long from another seed found one lower by over 0.1 eV for 29 (18%), by 1.12 eV at most, and only a higher one for 25. It found one for 1 of the 2 that had none.", "In 14 random cases with no spin in the narrower cells, VASP's r²SCAN+rVV10 gave the saddles' heights over their two ends within 0.008 eV of this program's on average (1.0% of their mean size), and 0.04 eV at worst."], "outcome": "The top is a saddle that was converged on DFT's forces, with a negative curvature along its mode. DFT relaxations from its two sides gave the structures before and after it. Those could stop at 0.05 eV/Å, so either may be a shelf and no true minimum. It's the highest point of a path of several stages, not all of which DFT followed.", "top_above_the_reactants_eV": {"covered": {"rev-vdW-DF2": 1.16, "r²SCAN+rVV10": 1.34, "optB88-vdW": 1.12, "RPBE": 2.77, "range": "1.65 eV, 103% of their mean size (0.22 eV without RPBE)"}}, "top_above_the_free_molecule_eV": {"covered": {"rev-vdW-DF2": 0.53, "r²SCAN+rVV10": 0.67, "optB88-vdW": 0.25, "RPBE": 3.19, "range": "2.94 eV, 253% of their mean size (0.42 eV without RPBE)", "signs": "agree"}}, "rates": {"about": "By transition-state theory, at kT/h over the highest in free energy of the top and the two sides, with no tunnelling, diffusion or count of equivalent paths. Where two fragments meet, a constant is per site, and is to be multiplied by both coverages. The adsorbate's atoms vibrate harmonically on a rigid slab, with imaginary modes and those under 50 cm⁻¹ raised to that, which understates the entropy of what is loosely bound. They leave out the layer's own vibrations and the entropy of its arrangements. The products apart have no energy here, so no rise to them is counted.", "°C": [200, 300, 400], "forward": {"rev-vdW-DF2_zero_point_change_to_the_top_eV": -0.05, "rev-vdW-DF2_prefactor_over_the_top_at_300_°C_per_s": "7.2e+11", "log10_rate_constant_per_s": {"rev-vdW-DF2": [0.0, 2.1, 3.6], "r²SCAN+rVV10": [-1.9, 0.5, 2.2], "optB88-vdW": [0.4, 2.4, 3.9], "RPBE": [-17.1, -12.0, -8.4], "range": [17.5, 14.4, 12.3], "range_without_RPBE": [2.3, 1.9, 1.7]}}, "from_the_gas": {"about": "Of an ideal gas that is trapped at every collision, and then either leaves or takes this step, on 15 sites a nm². It assumes a free way to where the path begins, which may be a ready hole in the layer, so the real chance may be orders of magnitude lower.", "collisions_per_site_and_s_at_10_Pa": [4900.0, 4500.0, 4100.0], "log10_chance_per_collision_if_the_way_in_is_free": {"rev-vdW-DF2": [-11.0, -9.8, -9.0], "r²SCAN+rVV10": [-12.4, -11.0, -10.0], "optB88-vdW": [-8.0, -7.4, -6.9], "RPBE": [-39.3, -33.2, -28.9], "range": [31.3, 25.8, 22.0], "range_without_RPBE": [4.4, 3.6, 3.1]}}}, "in_rev-vdW-DF2": {"apart": {"Si2Cl6*": "it lies clear of the slab"}, "along_the_path": {"before": {"eV_against_the_top_on_the_structures_mesh": -0.59, "parting_Si2–Si5_Å": 2.39, "bonded": "Si to 1 Si; Cl to 1 Si (×2)"}, "top": {"eV_against_the_top_on_the_structures_mesh": 0.0, "parting_Si2–Si5_Å": 3.04, "bonded": "Si to 1 Si; Cl to 1 Ni; Cl to 1 Si"}, "after": {"eV_against_the_top_on_the_structures_mesh": -0.74, "parting_Si2–Si5_Å": 4.78, "bonded": "Si to 1 Si; Cl to 1 Si"}}, "at_the_top": {"bonds_to_the_slab_Å": {"Si2–Si(s)": [2.52], "Cl6–Ni(s)": [2.48], "Cl7–Si(s)": [2.26]}, "own_bonds_Å": {"Cl1–Si2": 2.12, "Si2–Cl3": 2.09, "Si2–Cl4": 2.12, "Si5–Cl6": 2.19, "Si5–Cl7": 2.43, "Si5–Cl8": 2.14}, "bader_charge_e": -1.02, "bader_charges_e": {"Cl1": -0.71, "Si2": 1.79, "Cl3": -0.7, "Cl4": -0.74, "Si5": 1.42, "Cl6": -0.65, "Cl7": -0.71, "Cl8": -0.72}, "work_function_eV": {"the_layer_alone": 3.85, "with_it": 4.49}, "wavenumbers_cm-1": "90i 46 56 62 66 74 77 84 98 112 118 134 162 178 196 204 216 256 271 387 434 447 466 477", "to_the_nearest_spectators_Å": ["Cl4–H(l) 2.41", "Cl1–H(l) 2.61", "Cl3–O(l) 2.76"], "structure_Å": "Cl1 0.00 0.00 4.04; Si2 -0.09 1.35 2.41; Cl3 -2.17 1.62 2.34; Cl4 0.35 3.26 3.22; Si5 2.74 1.03 3.47; Cl6 3.07 -0.80 2.32; Cl7 4.18 2.35 2.03; Cl8 4.15 0.66 5.04; Si(s) 0.57 0.66 0.07; Ni(s) 2.66 -0.40 -0.09; Si(s) 4.01 1.51 -0.07; H(l) 0.32 5.54 2.41; H(l) -1.90 -1.74 4.49; O(l) -4.72 2.50 1.77"}}, "notes": ["Some of the clean face's values are from a cell of another width.", "The clean face's top is no saddle.", "Past the top further bonds part, to give SiCl3* + SiCl2* + Cl*, so the path doesn't end at the equation's products.", "The two faces' tops are bound in unlike ways, so their difference includes a change of path.", "In RPBE the reactant lies above the free molecule at this structure, so barriers and rates from that state mean little there."], "run_times": ["a search for a fragment's layers with the learned potential PET-MAD (190 atoms): 1,984 s on 16 vCPUs (AMD EPYC).", "anneals by molecular dynamics, and relaxations with a learned potential, and not DFT (162 atoms): 159 s on one shared H100.", "relaxations with a learned potential, and not DFT (162 atoms): 2 s on one shared H100.", "rev-vdW-DF2 relaxation of a slab in our DFT code, 4 runs (162 atoms): 160 to 664 s each on 16 vCPUs (AMD EPYC).", "rev-vdW-DF2 single point on a slab in our DFT code, with a search for lower electronic states, 3 runs (162 to 170 atoms): 80 to 921 s each on 16 vCPUs (AMD EPYC).", "a search for a fragment's poses with the learned potential PET-MAD (128 atoms): 609 s on 16 vCPUs (AMD EPYC).", "a search for a step's saddles with the learned potential PET-MAD, 2 runs (128 to 170 atoms): 4,115 to 6,644 s each on 16 vCPUs (AMD EPYC, Intel Xeon).", "a search for a fragment's poses among spectators with the learned potential PET-MAD (170 atoms): 1,021 s on 16 vCPUs (AMD EPYC).", "rev-vdW-DF2 search for a saddle and its ends in our DFT code, with the learned potential PET-MAD choosing the steps (170 atoms): 1,731 s on 16 vCPUs (Intel Xeon).", "r²SCAN+rVV10 single point on a slab in our DFT code, with a search for lower electronic states, 2 runs (162 to 170 atoms): 442 to 516 s each on 16 vCPUs (AMD EPYC, Intel Xeon).", "optB88-vdW single point on a slab in our DFT code, with a search for lower electronic states, 2 runs (162 to 170 atoms): 122 to 183 s each on 16 vCPUs (AMD EPYC, Intel Xeon).", "RPBE single point on a slab in our DFT code, with a search for lower electronic states, 2 runs (162 to 170 atoms): 87 to 109 s each on 16 vCPUs (AMD EPYC).", "rev-vdW-DF2 force constants of an adsorbate by finite differences in our DFT code, 2 runs (170 atoms): 757 to 804 s each on 16 vCPUs (AMD EPYC)."]}